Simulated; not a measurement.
{"material": "amorphous SiO₂/largely crystalline HfO₂ with an oxide layer of 75% B and 25% Hg", "family": "dipole layers between amorphous silica and largely crystalline hafnia", "design": {"dopant": "Hg", "codopant": "B", "share": 75}, "added_cations_1e14_per_cm2": {"B": 5.44, "Hg": 1.81}, "method": "Learned potentials made this structure. NEP89 quenched the two films, and PET-MAD relaxed them, and then, with every mass set to 25 u, melted the middle of the stack at 5000 K, held it at 3200 K for 4.5 ps, cooled it to 1400 K in 9 ps and then to 100 K, and relaxed it. r²SCAN at 500 eV (PAW, Γ point, dipole correction) then relaxed it for up to 12 steps, towards 0.12 eV/Å. Atoms tagged 0 stayed where the potentials put them, and those tagged 2 moved as one body. The undoped stacks' and crystalline oxides' values were calculated beforehand in the DFT code, with the same PAW files. A threshold shift is the vacuum step of a blank, which is the same stack with a layer of HfO₂, less this stack's.", "check_against_measurements": "This method missed its check: for six elements, differences between mean shifts were 0.32 V off, where 0.25 was allowed and predicting no change gives 0.44. That supports a large change's direction, and not its size. The other quantities are unchecked. No measured shift was compared for B. No measured shift was compared for Hg.", "limits": "There is no silicon channel, gate metal or fixed charge, and the layer was put at the interface by hand. The potentials have no explicit long-range electrostatics. PET-MAD's energies favour large dipoles more than r²SCAN's do, so it probably exaggerates differences between layers. The slab's free faces can set its gap. The melt's height is fixed by an assumed volume for each oxide, which the added thickness mostly repeats.", "note": "This is one small glass. Its step scatters from glass to glass by 0.6 to 1.2 V, depending on the layer, so only the mean of many is a prediction. A state's shares are as the DFT code divides it among the atoms, and another division would give other shares.", "zero_of_the_shifts": "The blank only adds HfO₂ to HfO₂, which should shift nothing, yet its vacuum step lies 0.26 ± 0.05 V from that of the stack with no layer, for an unknown cause. So the zero of these shifts is unsure by about that much, and those from the blank were mostly more negative than the measured ones.", "threshold_shift_of_all_cells_V": {"mean": -0.563, "standard_error": 0.1, "cells": 96, "mean_from_the_stack_with_no_layer": -0.303}, "r2SCAN": {"vacuum_step_hafnia_less_silica_eV": 0.336, "slab_gap_eV": 0.692, "highest_filled_state_shares": {"Si": 0.0, "O": 0.96, "Hf": 0.04, "Hg": 0.0, "B": 0.0}, "lowest_empty_state_shares": {"Si": 0.01, "O": 0.45, "Hf": 0.02, "Hg": 0.49, "B": 0.04}, "threshold_shift_V": -2.131, "largest_force_left_eV_per_angstrom": 1.263, "dopants": {"B": {"effective_coordination_number": 2.9, "oxygen_bond_angstrom": 1.363, "share_of_its_oxygens_on_Si": 0.07, "share_of_its_oxygens_on_Hf": 0.67}, "Hg": {"effective_coordination_number": 2.57, "oxygen_bond_angstrom": 2.119, "share_of_its_oxygens_on_Si": 0.2, "share_of_its_oxygens_on_Hf": 0.4}}, "Si_O_Si_bridges": 47, "oxygens_on_one_Si": 2, "O_O_bonds": 0}, "structure_from_the_learned_potentials": {"cell_angstrom": [10.5, 10.5, 29.0], "elements": "Si O O Si O O Si O O O O O O O O O O O Si Si O Si O O O O Si Si O O Si O O Si Si O Si O Si Si O O O O Si Si O O O O O O O Si Si O O O Si Si Si O O Si O O O Si O O O Si O O O O Hf O O O O Hf O O O O Hf O O O O O O Hf O Hf O O Hf O O O O Hf Hf Hf Hf Hf O Hf Hf Hf Hf O Hf Hf Hf O Hf O O O O Hf O Hf O O O O O O O O O O Hf O O Hf O Hf O O O O O Hg O Hg O O O O B O B B B B O O B", "tags": "0010011010001101100100001001101110110010011110000110110111001001011101011112112111121122221212222122122211212111212211221112211122121222112221121111111111111111111", "positions_angstrom": [[9.808, 4.388, 6.193], [6.827, 3.411, 7.987], [9.869, 6.081, 11.961], [0.954, 9.727, 6.641], [6.502, 7.398, 5.645], [4.912, 6.705, 10.05], [2.984, 4.488, 9.356], [2.878, 5.903, 8.549], [8.726, 7.47, 9.97], [0.759, 0.532, 5.655], [5.803, 4.938, 6.197], [9.678, 7.114, 7.649], [5.447, 5.556, 12.36], [4.358, 0.953, 11.742], [9.866, 4.404, 7.808], [3.019, 8.326, 9.428], [9.59, 1.438, 11.842], [4.779, 7.23, 7.482], [6.358, 0.833, 6.629], [8.646, 0.236, 11.36], [8.28, 4.0, 5.799], [10.03, 7.358, 6.086], [0.396, 3.266, 5.701], [7.738, 0.859, 7.528], [6.417, 4.403, 10.314], [0.888, 8.255, 5.96], [6.811, 3.658, 6.391], [10.154, 6.977, 10.65], [2.502, 9.8, 11.521], [4.859, 0.7, 7.345], [0.097, 4.468, 9.228], [3.144, 7.212, 11.856], [5.945, 2.861, 12.375], [3.263, 0.778, 7.779], [5.822, 3.378, 9.226], [3.328, 4.781, 10.928], [3.914, 7.117, 8.825], [10.159, 9.804, 7.663], [5.831, 1.531, 11.444], [6.037, 6.415, 6.84], [4.265, 3.652, 8.806], [0.058, 3.602, 12.747], [5.878, 1.907, 9.867], [1.56, 3.735, 9.198], [4.232, 6.062, 11.399], [0.844, 1.93, 6.506], [7.196, 6.24, 7.999], [6.655, 10.052, 5.648], [10.175, 5.834, 5.519], [1.76, 1.774, 11.634], [0.421, 5.996, 9.617], [2.39, 1.992, 7.069], [0.745, 8.123, 10.918], [2.906, 0.79, 11.031], [7.415, 8.677, 6.042], [7.057, 0.511, 11.623], [9.581, 3.944, 10.375], [3.089, 0.906, 9.406], [9.21, 0.554, 8.175], [8.287, 7.394, 8.417], [0.418, 2.003, 12.588], [6.299, 2.237, 5.784], [8.869, 8.301, 5.398], [2.348, 8.323, 10.932], [10.222, 1.77, 7.705], [7.969, 4.461, 12.474], [7.225, 9.075, 16.169], [6.461, 4.337, 11.939], [7.6, 8.695, 7.684], [8.944, 0.204, 9.741], [2.43, 9.941, 7.309], [9.493, 4.497, 11.93], [5.84, 2.596, 19.318], [9.624, 0.328, 19.911], [1.641, 4.88, 14.859], [6.271, 9.053, 23.591], [5.206, 5.364, 15.893], [10.032, 5.875, 15.454], [2.773, 9.056, 23.593], [9.564, 2.802, 19.205], [5.464, 5.91, 17.898], [8.532, 7.081, 16.002], [7.771, 0.849, 17.819], [4.518, 6.65, 21.589], [5.968, 3.558, 15.661], [3.844, 5.489, 14.453], [4.516, 2.653, 23.165], [9.769, 6.614, 23.55], [1.019, 9.375, 21.78], [2.769, 3.801, 23.602], [1.265, 5.921, 18.41], [6.267, 1.36, 23.536], [2.7, 0.404, 19.898], [2.77, 10.49, 22.059], [1.012, 1.405, 21.58], [6.271, 10.491, 22.063], [4.515, 1.4, 21.579], [9.056, 8.146, 14.327], [9.771, 10.495, 22.066], [9.771, 9.058, 23.598], [9.578, 5.517, 20.03], [4.52, 9.373, 21.774], [8.02, 1.404, 21.584], [4.521, 7.907, 23.169], [2.155, 2.774, 16.864], [7.902, 1.765, 19.52], [1.017, 2.653, 23.17], [0.824, 1.346, 19.33], [6.264, 3.801, 23.592], [4.635, 7.781, 18.298], [7.875, 6.389, 19.315], [10.318, 4.531, 18.446], [8.022, 7.907, 23.17], [6.408, 7.91, 19.328], [6.268, 5.241, 22.069], [2.768, 5.242, 22.075], [4.599, 0.828, 19.333], [5.968, 0.391, 15.279], [1.02, 7.909, 23.175], [9.768, 1.362, 23.54], [1.209, 1.09, 17.403], [5.09, 9.73, 18.068], [2.262, 7.193, 14.936], [9.77, 5.244, 22.076], [8.023, 6.653, 21.588], [7.237, 9.478, 18.199], [8.575, 5.381, 17.7], [6.403, 5.14, 19.991], [8.02, 4.127, 21.783], [8.024, 9.376, 21.777], [3.071, 5.22, 19.853], [2.77, 6.614, 23.546], [8.991, 9.392, 12.234], [2.765, 1.359, 23.531], [1.019, 4.128, 21.788], [6.273, 6.611, 23.54], [4.966, 1.933, 15.922], [8.57, 7.931, 17.968], [4.515, 4.124, 21.778], [8.018, 2.655, 23.17], [9.767, 3.804, 23.602], [4.755, 4.352, 19.04], [2.918, 7.465, 19.12], [1.016, 6.656, 21.592], [0.517, 1.354, 14.038], [6.866, 6.331, 15.421], [3.195, 2.172, 15.206], [5.363, 8.578, 13.322], [7.879, 10.194, 14.145], [1.72, 10.48, 14.793], [3.786, 4.187, 17.223], [1.544, 3.188, 18.826], [0.38, 3.882, 16.48], [3.98, 1.702, 17.681], [2.579, 5.859, 14.718], [4.172, 7.397, 16.339], [0.45, 4.929, 15.554], [2.339, 6.217, 19.132], [3.149, 7.997, 15.61], [8.672, 9.196, 13.597], [6.481, 0.13, 19.97], [3.065, 9.333, 15.669], [7.027, 10.054, 15.211]]}, "structure_after_r2SCAN": {"cell_angstrom": [10.5, 10.5, 29.0], "elements": "Si O O Si O O Si O O O O O O O O O O O Si Si O Si O O O O Si Si O O Si O O Si Si O Si O Si Si O O O O Si Si O O O O O O O Si Si O O O Si Si Si O O Si O O O Si O O O Si O O O O Hf O O O O Hf O O O O Hf O O O O O O Hf O Hf O O Hf O O O O Hf Hf Hf Hf Hf O Hf Hf Hf Hf O Hf Hf Hf O Hf O O O O Hf O Hf O O O O O O O O O O Hf O O Hf O Hf O O O O O Hg O Hg O O O O B O B B B B O O B", "tags": "0010011010001101100100001001101110110010011110000110110111001001011101011112112111121122221212222122122211212111212211221112211122121222112221121111111111111111111", "positions_angstrom": [[9.808, 4.388, 6.193], [6.827, 3.411, 7.987], [9.889, 6.143, 11.962], [0.954, 9.727, 6.641], [6.502, 7.398, 5.645], [4.921, 6.711, 10.043], [2.985, 4.495, 9.355], [2.878, 5.903, 8.549], [8.744, 7.5, 9.971], [0.759, 0.532, 5.655], [5.803, 4.938, 6.197], [9.678, 7.114, 7.649], [5.483, 5.627, 12.354], [4.364, 1.001, 11.77], [9.866, 4.404, 7.808], [3.03, 8.331, 9.433], [9.612, 1.53, 11.874], [4.779, 7.23, 7.482], [6.358, 0.833, 6.629], [8.662, 0.36, 11.339], [8.28, 4.0, 5.799], [10.03, 7.358, 6.086], [0.396, 3.266, 5.701], [7.738, 0.859, 7.528], [6.412, 4.433, 10.314], [0.888, 8.255, 5.96], [6.811, 3.658, 6.391], [10.182, 7.01, 10.631], [2.533, 9.842, 11.521], [4.859, 0.7, 7.345], [0.102, 4.491, 9.22], [3.231, 7.304, 11.888], [5.942, 2.931, 12.394], [3.263, 0.778, 7.779], [5.826, 3.4, 9.221], [3.333, 4.823, 10.934], [3.914, 7.117, 8.825], [10.159, 9.804, 7.663], [5.825, 1.596, 11.46], [6.037, 6.415, 6.84], [4.265, 3.652, 8.806], [0.124, 3.685, 12.733], [5.87, 1.946, 9.888], [1.56, 3.748, 9.213], [4.238, 6.098, 11.392], [0.844, 1.93, 6.506], [7.196, 6.24, 7.999], [6.655, 10.052, 5.648], [10.175, 5.834, 5.519], [1.783, 1.83, 11.605], [0.434, 6.021, 9.604], [2.39, 1.992, 7.069], [0.783, 8.142, 10.926], [2.921, 0.829, 11.025], [7.415, 8.677, 6.042], [7.092, 0.63, 11.655], [9.58, 3.998, 10.381], [3.108, 0.918, 9.408], [9.21, 0.554, 8.175], [8.287, 7.394, 8.417], [0.468, 2.084, 12.584], [6.299, 2.237, 5.784], [8.869, 8.301, 5.398], [2.376, 8.37, 10.936], [10.222, 1.77, 7.705], [7.998, 4.514, 12.466], [7.456, 9.486, 16.305], [6.493, 4.389, 11.933], [7.6, 8.695, 7.684], [8.961, 0.263, 9.747], [2.43, 9.941, 7.309], [9.528, 4.558, 11.93], [6.263, 3.238, 19.32], [10.06, 0.974, 19.902], [2.133, 5.812, 14.728], [6.773, 9.727, 23.616], [5.456, 5.849, 16.131], [10.506, 6.47, 15.546], [3.274, 9.73, 23.618], [10.039, 3.438, 19.174], [5.878, 6.53, 18.021], [8.951, 7.516, 16.231], [8.18, 1.467, 17.814], [5.019, 7.324, 21.613], [6.158, 4.119, 15.553], [4.315, 6.561, 14.478], [5.017, 3.327, 23.19], [10.271, 7.288, 23.574], [1.521, 10.049, 21.804], [3.271, 4.475, 23.627], [1.726, 6.575, 18.419], [6.768, 2.034, 23.56], [3.196, 1.09, 19.903], [3.271, 11.164, 22.084], [1.513, 2.079, 21.604], [6.773, 11.165, 22.087], [5.017, 2.074, 21.604], [9.345, 8.519, 14.386], [10.272, 11.169, 22.09], [10.273, 9.732, 23.622], [10.102, 6.122, 20.022], [5.022, 10.047, 21.798], [8.521, 2.078, 21.608], [5.023, 8.581, 23.194], [2.666, 3.293, 16.988], [8.399, 2.396, 19.534], [1.518, 3.327, 23.194], [1.29, 1.961, 19.422], [6.766, 4.475, 23.617], [5.113, 8.39, 18.577], [8.402, 7.064, 19.447], [10.822, 5.154, 18.453], [8.524, 8.581, 23.195], [6.935, 8.548, 19.478], [6.769, 5.915, 22.093], [3.27, 5.916, 22.1], [5.079, 1.461, 19.346], [6.281, 0.774, 15.139], [1.522, 8.583, 23.199], [10.269, 2.036, 23.565], [1.667, 1.671, 17.465], [5.544, 10.313, 18.174], [2.646, 8.084, 15.226], [10.271, 5.918, 22.101], [8.524, 7.327, 21.612], [7.701, 10.115, 18.299], [9.005, 6.024, 17.72], [6.937, 5.778, 20.028], [8.522, 4.801, 21.807], [8.525, 10.05, 21.802], [3.509, 5.924, 19.905], [3.271, 7.288, 23.57], [8.996, 9.505, 12.194], [3.267, 2.033, 23.555], [1.52, 4.802, 21.812], [6.774, 7.285, 23.565], [5.341, 2.374, 15.791], [9.06, 8.573, 18.038], [5.016, 4.798, 21.802], [8.519, 3.329, 23.194], [10.268, 4.478, 23.626], [5.244, 5.002, 19.272], [3.3, 8.174, 19.205], [1.517, 7.33, 21.616], [0.57, 1.417, 14.023], [7.236, 6.776, 15.495], [3.556, 2.793, 15.19], [5.938, 8.001, 14.009], [7.377, 9.695, 13.915], [2.126, 11.023, 14.826], [4.212, 4.812, 17.404], [2.015, 3.798, 18.884], [1.088, 4.576, 16.442], [4.497, 2.255, 17.586], [2.974, 6.858, 14.766], [4.602, 8.141, 16.569], [1.027, 5.633, 15.558], [2.753, 6.914, 19.207], [3.629, 8.83, 15.884], [8.678, 9.195, 13.505], [6.979, 0.789, 19.986], [3.649, 10.154, 15.752], [7.03, 10.196, 15.235]]}, "run_times": ["melt and quench of 2 cells with the learned potential PET-MAD, 64 runs (163 atoms): 2,008 to 6,392 s each on 4 vCPUs (AMD EPYC, Intel Xeon).", "r²SCAN relaxation, 120 runs (163 atoms): 135 to 1,587 s each on 16 vCPUs (AMD EPYC, Intel Xeon).", "HSE06 single point, 3 runs (163 atoms): 745 to 1,022 s each on 16 vCPUs (Intel Xeon)."]}